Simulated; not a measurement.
{"formula": "CaRhIrP2", "space_group": "P3_221", "property": "Mössbauer parameters", "of": {"nucleus": "193Ir"}, "method": {"name": "r²SCAN", "program": "dft", "known_error": "These runs use's own PAW data, which differ from the ground state's."}, "notes": ["Spin–orbit coupling is left out, which can move the gradients at and beside Ir. In our tests it moved some heavy elements' by next to nothing, and Bi's in Bi₂Se₃ by over half.", "The line was fitted to shifts from −2.26 to +0.26 mm/s, so one outside that range may be further off."], "caution": "The crystal's structure or ground state is in some doubt; see the notes after the results.", "structure": {"cell": {"a": 6.625, "c": 6.993}, "sites": [["Ca", "3a", 0.3963, 0, "2/3"], ["Rh", "3a", 0.8661, 0, "2/3"], ["Ir", "3b", 0.4814, 0, "1/6"], ["P", "6c", 0.1146, 0.7758, 0.0419]], "relaxed_in": "r²SCAN", "starting_structure": "a calculated one, made by putting other elements into a structure from the Materials Project or the Crystallography Open Database and relaxing it with the learned potential PET-OMat"}, "values": {"sites": {"Ir": {"isomer_shift_mm_per_s": 0.37, "quadrupole_splitting_mm_per_s": 2.34, "Vzz_1e21_V_per_m2": 14.6, "asymmetry": 0.51, "Vzz_axis": "at 46° to its shortest bond (to P)"}}}, "ground_state": {"method": "r²SCAN", "program": "dft", "energy_above_hull_meV_per_atom": 0, "magnetic_order": "none"}, "notes_on_the_results": {"notes": ["The parameters are for atoms at rest. Velocities are for the γ ray of 73 keV. The splitting has the sign of eQVzz, for the ground level's tabulated quadrupole moment Q of +751 mb (Stone, IAEA, INDC(NDS)-0833, 2021).", "By Löwdin's projections in the DFT code, Ir's d orbitals hold 8.07 electrons, and dxy + dx²−y² − (dxz + dyz)/2 − dz² is −0.04, with z along the axis of Vzz. These counts move charge from anions to cations, so they compare only between sites with like neighbours, and to about 0.03 electron. A positive imbalance makes Vzz more positive, but uneven p orbitals, which aren't counted, often outweigh it.", "The isomer shift is against Ir metal, from the density at the nucleus by a straight line that is fitted to the measured shifts of 7 sites. So few sites make the known error itself unsure, and five of them are complex ions, which we calculated in salts of our own choice.", "The remaining notes are on the crystal's structure and ground state.", "In r²SCAN, a gap as narrow as this crystal's is often half the real one, or less."]}, "run_times": {"this_property": ["r²SCAN single point with electric field gradients (15 atoms, 144 k-points): 38 s on 4 vCPUs (Intel Xeon).", "r²SCAN single point (15 atoms, 144 k-points): 28 s on 4 vCPUs (AMD EPYC).", "Together these used 4.4 vCPU-minutes."]}}